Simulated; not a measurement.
{"material": "amorphous SiO₂/largely crystalline HfO₂ with an oxide layer of 75% B and 25% Sn", "family": "dipole layers between amorphous silica and largely crystalline hafnia", "design": {"dopant": "Sn", "codopant": "B", "share": 75}, "added_cations_1e14_per_cm2": {"B": 5.44, "Sn": 1.81}, "method": "Learned potentials made this structure. NEP89 quenched the two films, and PET-MAD relaxed them, and then, with every mass set to 25 u, melted the middle of the stack at 5000 K, held it at 3200 K for 4.5 ps, cooled it to 1400 K in 9 ps and then to 100 K, and relaxed it. r²SCAN at 500 eV (PAW, Γ point, dipole correction) then relaxed it for up to 12 steps, towards 0.12 eV/Å. Atoms tagged 0 stayed where the potentials put them, and those tagged 2 moved as one body. The undoped stacks' and crystalline oxides' values were calculated beforehand in the DFT code, with the same PAW files. A threshold shift is the vacuum step of a blank, which is the same stack with a layer of HfO₂, less this stack's.", "check_against_measurements": "This method missed its check: for six elements, differences between mean shifts were 0.32 V off, where 0.25 was allowed and predicting no change gives 0.44. That supports a large change's direction, and not its size. The other quantities are unchecked. No measured shift was compared for B. No measured shift was compared for Sn.", "limits": "There is no silicon channel, gate metal or fixed charge, and the layer was put at the interface by hand. The potentials have no explicit long-range electrostatics. PET-MAD's energies favour large dipoles more than r²SCAN's do, so it probably exaggerates differences between layers. The slab's free faces can set its gap. The melt's height is fixed by an assumed volume for each oxide, which the added thickness mostly repeats.", "note": "This is one small glass. Its step scatters from glass to glass by 0.6 to 1.2 V, depending on the layer, so only the mean of many is a prediction. A state's shares are as the DFT code divides it among the atoms, and another division would give other shares.", "zero_of_the_shifts": "The blank only adds HfO₂ to HfO₂, which should shift nothing, yet its vacuum step lies 0.26 ± 0.05 V from that of the stack with no layer, for an unknown cause. So the zero of these shifts is unsure by about that much, and those from the blank were mostly more negative than the measured ones. This layer's mean shift is negative from the blank and positive from the stack with no layer, so the calculation doesn't show which way it moves a threshold.", "threshold_shift_of_all_cells_V": {"mean": -0.013, "standard_error": 0.08, "cells": 111, "mean_from_the_stack_with_no_layer": 0.24}, "r2SCAN": {"vacuum_step_hafnia_less_silica_eV": -1.277, "slab_gap_eV": 2.946, "highest_filled_state_shares": {"O": 0.95, "Si": 0.0, "Hf": 0.04, "B": 0.01, "Sn": 0.0}, "lowest_empty_state_shares": {"O": 0.57, "Si": 0.04, "Hf": 0.0, "B": 0.0, "Sn": 0.38}, "threshold_shift_V": -0.646, "largest_force_left_eV_per_angstrom": 0.098, "dopants": {"B": {"effective_coordination_number": 3.15, "oxygen_bond_angstrom": 1.389, "share_of_its_oxygens_on_Si": 0.11, "share_of_its_oxygens_on_Hf": 0.84}, "Sn": {"effective_coordination_number": 4.06, "oxygen_bond_angstrom": 1.955, "share_of_its_oxygens_on_Si": 0.71, "share_of_its_oxygens_on_Hf": 0.0}}, "Si_O_Si_bridges": 42, "oxygens_on_one_Si": 12, "O_O_bonds": 0}, "structure_from_the_learned_potentials": {"cell_angstrom": [10.5, 10.5, 29.0], "elements": "O O O O O Si O Si O O O O Si O Si O Si O Si O O O O Si O Si Si Si O Si O O O Si O Si Si O Si Si O O Si O O Si O Si O O O O O O O Si Si O O O O Si O O O O O O Si O O Si O O O O Hf O Hf Hf Hf Hf O O O O O O O Hf O O O O O O Hf O Hf Hf O O O O O O Hf O O O O Hf O Hf O O O Hf O Hf O O O O Hf O O O O O Hf Hf Hf O O Hf Hf O O Hf O Hf Hf Hf B O Sn Sn O O O B B O O O O O B B O B O O O", "tags": "111010001010100110011111111010010001111111010010001100111010000001000010112111222221212221211121221211112122112121212222221122122212111112112112111111111111111111111", "positions_angstrom": [[3.502, 2.024, 10.022], [2.449, 7.627, 9.873], [5.016, 4.307, 12.242], [7.817, 4.798, 8.086], [9.43, 5.195, 10.293], [1.522, 1.25, 6.336], [5.402, 3.393, 7.83], [4.64, 0.647, 6.467], [9.836, 2.032, 12.491], [2.52, 8.545, 5.516], [4.13, 4.764, 9.84], [1.077, 5.396, 6.816], [4.204, 0.652, 9.486], [9.558, 6.74, 8.048], [8.636, 4.002, 6.93], [9.215, 1.26, 9.419], [2.578, 7.596, 11.483], [3.071, 0.876, 6.222], [10.462, 2.067, 8.689], [8.669, 5.72, 15.333], [1.092, 7.766, 12.09], [7.599, 6.931, 9.634], [5.476, 9.838, 13.273], [8.609, 4.928, 11.682], [9.531, 4.671, 12.995], [10.21, 8.483, 12.558], [5.113, 9.372, 11.783], [1.106, 8.886, 6.233], [8.973, 8.351, 11.478], [4.436, 5.568, 5.834], [0.708, 10.421, 5.773], [0.817, 2.68, 9.936], [4.964, 9.688, 5.833], [10.241, 6.297, 6.628], [1.336, 2.779, 5.73], [5.059, 9.493, 14.79], [3.735, 4.761, 11.415], [0.723, 1.309, 14.564], [2.13, 2.403, 10.869], [0.519, 1.047, 12.992], [3.247, 6.206, 11.92], [7.684, 3.632, 11.328], [2.011, 4.146, 6.362], [0.009, 10.054, 12.685], [1.316, 8.785, 7.86], [4.153, 4.334, 8.314], [1.807, 1.298, 12.012], [5.995, 3.208, 6.305], [0.04, 7.7, 5.85], [4.352, 5.691, 7.455], [6.925, 1.269, 12.189], [9.76, 7.907, 13.98], [7.597, 3.036, 6.2], [9.241, 5.176, 5.961], [2.9, 10.21, 9.391], [8.74, 4.379, 14.38], [7.61, 7.51, 11.148], [9.753, 3.099, 7.671], [3.612, 8.774, 11.872], [5.626, 4.54, 5.44], [3.855, 8.33, 7.755], [4.02, 8.399, 6.125], [4.667, 7.1, 5.389], [5.421, 1.825, 5.701], [1.115, 1.322, 7.881], [5.152, 0.034, 10.637], [2.792, 3.655, 7.716], [5.012, 0.698, 8.051], [2.661, 8.774, 8.777], [3.067, 4.83, 5.32], [2.462, 3.787, 11.609], [8.626, 5.834, 9.016], [2.157, 0.302, 20.014], [5.417, 2.909, 19.611], [2.272, 2.0, 23.678], [8.625, 8.99, 16.52], [4.145, 9.591, 19.516], [6.044, 8.177, 19.449], [7.522, 8.398, 23.251], [2.27, 5.811, 22.156], [0.522, 8.399, 23.254], [0.522, 3.147, 23.253], [7.522, 6.924, 21.863], [0.034, 4.271, 17.76], [0.521, 9.649, 21.669], [9.527, 5.606, 19.949], [0.522, 1.676, 21.864], [5.773, 7.252, 23.677], [0.522, 4.399, 21.671], [5.273, 6.822, 18.131], [9.27, 9.692, 23.625], [1.781, 4.232, 15.946], [2.066, 5.187, 19.644], [3.384, 6.703, 17.291], [9.271, 2.0, 23.677], [9.211, 8.063, 19.609], [4.022, 8.397, 23.254], [7.521, 1.675, 21.863], [6.078, 1.706, 18.242], [5.771, 5.811, 22.155], [4.68, 2.114, 14.153], [9.373, 0.152, 19.714], [5.054, 5.715, 19.714], [8.997, 6.486, 17.756], [2.271, 7.251, 23.68], [3.854, 0.97, 18.648], [5.77, 0.562, 22.153], [9.271, 7.25, 23.679], [2.236, 2.625, 19.507], [3.462, 4.17, 17.556], [4.019, 4.397, 21.672], [0.869, 8.955, 19.434], [7.521, 9.648, 21.667], [1.698, 5.674, 17.525], [4.02, 9.647, 21.67], [9.362, 3.407, 15.52], [2.269, 9.692, 23.628], [2.271, 0.562, 22.154], [0.522, 6.925, 21.864], [9.272, 0.563, 22.152], [5.771, 2.002, 23.678], [5.771, 4.443, 23.63], [5.974, 0.245, 19.979], [4.419, 8.847, 17.676], [7.521, 3.147, 23.254], [4.022, 1.675, 21.864], [7.659, 6.175, 12.081], [4.021, 6.924, 21.867], [7.519, 4.398, 21.67], [2.268, 4.442, 23.63], [8.228, 4.653, 17.201], [9.272, 5.812, 22.155], [7.62, 9.37, 19.584], [7.137, 10.322, 17.729], [7.233, 3.886, 14.176], [2.802, 8.492, 16.514], [3.911, 4.07, 19.574], [9.271, 4.441, 23.627], [2.654, 8.277, 19.839], [0.492, 2.366, 16.22], [5.772, 9.693, 23.627], [0.333, 3.95, 19.709], [9.638, 7.432, 15.87], [4.021, 3.147, 23.255], [7.41, 9.583, 16.571], [1.125, 7.156, 16.131], [8.475, 1.794, 11.151], [6.058, 2.876, 12.997], [4.036, 8.265, 14.935], [5.366, 1.992, 16.438], [7.581, 2.952, 17.893], [9.649, 6.772, 19.03], [2.717, 1.361, 19.296], [4.173, 0.203, 15.437], [6.479, 9.352, 15.598], [0.558, 7.049, 18.694], [9.585, 2.451, 19.762], [6.524, 5.673, 17.2], [9.702, 1.328, 19.01], [4.715, 1.497, 15.37], [6.244, 8.306, 11.351], [2.714, 3.461, 16.65], [1.472, 9.496, 17.626], [2.456, 2.146, 16.651], [10.201, 1.337, 17.739]]}, "structure_after_r2SCAN": {"cell_angstrom": [10.5, 10.5, 29.0], "elements": "O O O O O Si O Si O O O O Si O Si O Si O Si O O O O Si O Si Si Si O Si O O O Si O Si Si O Si Si O O Si O O Si O Si O O O O O O O Si Si O O O O Si O O O O O O Si O O Si O O O O Hf O Hf Hf Hf Hf O O O O O O O Hf O O O O O O Hf O Hf Hf O O O O O O Hf O O O O Hf O Hf O O O Hf O Hf O O O O Hf O O O O O Hf Hf Hf O O Hf Hf O O Hf O Hf Hf Hf B O Sn Sn O O O B B O O O O O B B O B O O O", "tags": "111010001010100110011111111010010001111111010010001100111010000001000010112111222221212221211121221211112122112121212222221122122212111112112112111111111111111111111", "positions_angstrom": [[3.532, 2.029, 9.993], [2.504, 7.628, 9.883], [5.098, 4.201, 12.218], [7.817, 4.798, 8.086], [9.468, 5.188, 10.261], [1.522, 1.25, 6.336], [5.402, 3.393, 7.83], [4.64, 0.647, 6.467], [9.915, 1.949, 12.561], [2.52, 8.545, 5.516], [4.18, 4.745, 9.839], [1.077, 5.396, 6.816], [4.224, 0.64, 9.494], [9.558, 6.74, 8.048], [8.636, 4.002, 6.93], [9.247, 1.231, 9.422], [2.705, 7.563, 11.486], [3.071, 0.876, 6.222], [10.462, 2.067, 8.689], [8.994, 5.581, 15.308], [1.231, 7.681, 12.128], [7.627, 6.926, 9.678], [5.577, 9.891, 13.282], [8.711, 4.884, 11.675], [9.71, 4.618, 12.929], [10.356, 8.41, 12.584], [5.214, 9.384, 11.806], [1.106, 8.886, 6.233], [9.098, 8.223, 11.544], [4.436, 5.568, 5.834], [0.708, 10.421, 5.773], [0.828, 2.684, 9.938], [4.964, 9.688, 5.833], [10.241, 6.297, 6.628], [1.336, 2.779, 5.73], [5.333, 9.495, 14.822], [3.821, 4.716, 11.42], [0.929, 1.148, 14.534], [2.164, 2.412, 10.844], [0.639, 0.964, 12.972], [3.409, 6.187, 11.913], [7.802, 3.573, 11.346], [2.011, 4.146, 6.362], [0.13, 9.989, 12.587], [1.316, 8.785, 7.86], [4.153, 4.334, 8.314], [1.886, 1.282, 11.966], [5.995, 3.208, 6.305], [0.04, 7.7, 5.85], [4.352, 5.691, 7.455], [7.007, 1.232, 12.194], [10.004, 7.898, 14.058], [7.597, 3.036, 6.2], [9.241, 5.176, 5.961], [2.916, 10.205, 9.398], [9.008, 4.248, 14.348], [7.696, 7.461, 11.208], [9.753, 3.099, 7.671], [3.728, 8.75, 11.884], [5.626, 4.54, 5.44], [3.855, 8.33, 7.755], [4.02, 8.399, 6.125], [4.667, 7.1, 5.389], [5.421, 1.825, 5.701], [1.115, 1.322, 7.881], [5.196, 0.021, 10.63], [2.792, 3.655, 7.716], [5.012, 0.698, 8.051], [2.661, 8.774, 8.777], [3.067, 4.83, 5.32], [2.509, 3.788, 11.596], [8.626, 5.834, 9.016], [2.617, 0.024, 20.023], [5.836, 2.671, 19.658], [2.739, 1.704, 23.687], [8.818, 8.654, 16.632], [4.598, 9.336, 19.517], [6.466, 7.931, 19.408], [7.989, 8.102, 23.26], [2.737, 5.516, 22.165], [0.988, 8.103, 23.262], [0.989, 2.852, 23.262], [7.989, 6.629, 21.872], [0.451, 3.949, 17.759], [0.988, 9.354, 21.678], [9.97, 5.309, 19.958], [0.989, 1.38, 21.872], [6.24, 6.957, 23.686], [0.989, 4.104, 21.679], [5.66, 6.581, 18.11], [9.736, 9.396, 23.633], [2.145, 4.005, 15.908], [2.484, 4.918, 19.657], [3.768, 6.44, 17.264], [9.738, 1.704, 23.686], [9.611, 7.761, 19.638], [4.489, 8.102, 23.263], [7.988, 1.379, 21.872], [6.521, 1.519, 18.275], [6.238, 5.516, 22.164], [4.916, 2.177, 14.302], [9.819, -0.16, 19.659], [5.44, 5.465, 19.666], [9.474, 6.198, 17.766], [2.738, 6.955, 23.688], [4.3, 0.719, 18.647], [6.237, 0.266, 22.162], [9.738, 6.955, 23.687], [2.678, 2.348, 19.547], [3.794, 3.912, 17.557], [4.486, 4.102, 21.681], [1.296, 8.668, 19.497], [7.988, 9.353, 21.676], [2.081, 5.42, 17.52], [4.486, 9.352, 21.679], [9.66, 3.267, 15.474], [2.736, 9.397, 23.636], [2.738, 0.267, 22.163], [0.989, 6.63, 21.873], [9.738, 0.267, 22.161], [6.238, 1.706, 23.687], [6.238, 4.148, 23.638], [6.426, -0.009, 20.009], [4.797, 8.594, 17.666], [7.988, 2.851, 23.262], [4.488, 1.38, 21.873], [7.729, 6.1, 12.106], [4.488, 6.628, 21.876], [7.986, 4.103, 21.679], [2.735, 4.146, 23.639], [8.632, 4.425, 17.195], [9.739, 5.516, 22.163], [8.051, 9.103, 19.569], [7.435, 10.133, 17.719], [7.489, 3.782, 14.177], [3.131, 8.234, 16.563], [4.317, 3.814, 19.572], [9.738, 4.145, 23.636], [3.109, 8.012, 19.832], [0.795, 2.186, 16.22], [6.239, 9.397, 23.635], [0.776, 3.656, 19.725], [9.967, 7.234, 15.896], [4.488, 2.851, 23.263], [7.671, 9.381, 16.573], [1.46, 6.912, 16.154], [8.577, 1.728, 11.188], [6.213, 2.86, 13.028], [4.282, 8.284, 14.939], [5.778, 2.016, 16.523], [8.045, 2.746, 17.97], [10.093, 6.489, 19.061], [3.164, 1.094, 19.306], [4.59, 0.214, 15.572], [6.808, 9.265, 15.514], [1.003, 6.775, 18.755], [10.073, 2.124, 19.787], [6.94, 5.458, 17.197], [10.122, 1.037, 18.981], [5.082, 1.511, 15.488], [6.377, 8.328, 11.424], [3.044, 3.219, 16.637], [1.829, 9.248, 17.68], [2.745, 1.907, 16.666], [10.51, 1.08, 17.678]]}, "run_times": ["melt and quench of 2 cells with the learned potential PET-MAD, 64 runs (165 atoms): 3,891 to 7,274 s each on 4 vCPUs (AMD EPYC).", "r²SCAN relaxation, 127 runs (165 atoms): 132 to 909 s each on 16 vCPUs (AMD EPYC, Intel Xeon).", "HSE06 single point, 4 runs (165 atoms): 714 to 772 s each on 16 vCPUs (Intel Xeon)."]}